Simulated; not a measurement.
{"formula": "MgSiP2", "space_group": "I-42d", "property": "point defect", "of": {"defect": "P vacancy"}, "method": {"name": "HSE06 supercell at one k-point, with the atoms held where r²SCAN left them after a search in PBEsol, and corrected for its size", "program": "VASP 6.6.1, with our DFT code for the band gap and the permittivities, and pydefect 0.10.1 for the correction", "known_error": "Seven anion vacancies' levels were 0.5 eV from measured ones on average."}, "notes": ["Charges from +3 to −3 were calculated, in a supercell of 48 atoms whose images lie 10.4 Å apart. There, at one mean-value k-point, away from Γ, VASP relaxed 20 defect structures with PBEsol, and then, with r²SCAN, the best at each charge that the defect held. A relaxation stops, often at its first step in the second functional, once it is predicted to gain under 4 meV more in the first or 8 meV in the second, and that gain is counted. One that runs out of steps may have up to 50 meV left. The size correction (after Kumagai and Oba) uses a static permittivity of 10.0 to 10.4 by axis.", "The remaining notes are on the crystal's structure and ground state.", "The gap in r²SCAN is typically 20 to 30% too narrow, by our tests."], "values": {"host_band_gap_eV": 2.0, "stable_charges": [3, 1, 0, -1], "further_charges_may_be_stable": true, "transition_levels": [{"charges": "+3/+1", "above_valence_band_eV": 0.37, "below_conduction_band_eV": 1.63}, {"charges": "+1/0", "above_valence_band_eV": 1.13, "below_conduction_band_eV": 0.87}, {"charges": "0/-1", "above_valence_band_eV": 1.51, "below_conduction_band_eV": 0.49}]}, "structure": {"cell": {"a": 5.722, "c": 10.192}, "sites": [["Mg", "4a", 0, 0, 0], ["Si", "4b", 0, 0, 0.5], ["P", "8d", 0.2927, 0.25, 0.125]], "relaxed_in": "r²SCAN", "starting_structure": "a calculated one from the Open Quantum Materials Database"}, "ground_state": {"method": "r²SCAN", "program": "our DFT code", "energy_above_hull_meV_per_atom": 0, "magnetic_order": "none"}, "notes_on_the_results": {"notes": ["VASP then ran HSE06 on five of the defect's structures and on the perfect cell, with the atoms held. Those are the states that were stable in r²SCAN or might become so, and the hybrid hasn't tested any other charge. The valence-band top is the perfect cell's highest level, moved by r²SCAN's step from its k-point to the true top, and the gap of 2.0 eV is HSE06's by our DFT code.", "As the Fermi level rises through the gap, the defect's charge goes from +3 to +1, then 0, then −1. (+3/+1) lies 0.37 eV above the valence-band top and 1.63 eV below the conduction-band bottom. It takes more than one electron at once, but there the charge +2 lies 0.00 eV higher, so near that a negative U isn't shown. (+1/0) lies 1.13 eV above the valence-band top and 0.87 eV below the conduction-band bottom. (0/−1) lies 1.51 eV above the valence-band top and 0.49 eV below the conduction-band bottom.", "Counting from the valence-band top, the study from r²SCAN's energies, in the same gap, has (+3/+2) at 0.30 eV; (+2/+1) at 0.33 eV; (+1/0) at 1.13 eV; (0/−1) at 1.55 eV.", "At a charge of +3, its 2 nearest Si (at first 2.25 Å away) move about 0.6 Å outwards, and its 2 nearest Mg (at first 2.54 Å away) move about 0.35 Å outwards. At a charge of +1, its 2 nearest Si (at first 2.25 Å away) move about 0.05 Å inwards, and its 2 nearest Mg (at first 2.54 Å away) move by under 0.05 Å on average. At a charge of 0, with one unpaired electron and 52% of the atoms' spin on two Si, its 2 nearest Si (at first 2.25 Å away) move about 0.05 Å inwards, and its 2 nearest Mg (at first 2.54 Å away) move about 0.25 Å inwards. At a charge of −1, its 2 nearest Si (at first 2.25 Å away) move about 0.1 Å inwards, and its 2 nearest Mg (at first 2.54 Å away) move about 0.45 Å inwards."]}, "run_times": {"this_property": ["Our DFT code, r²SCAN single point (8 atoms, 75 k-points): 5 s on 4 vCPUs (AMD EPYC).", "Our DFT code, HSE06 single point with band energies (8 atoms, 75 k-points, bands at 4 k-points): 31 s on 16 vCPUs (AMD EPYC).", "Our DFT code, r²SCAN single point with band energies (8 atoms, 5×5×5 k-mesh, bands at 4 k-points): 7 s on 4 vCPUs (AMD EPYC).", "Our DFT code, r²SCAN DFPT Γ-point phonons, permittivity and Born charges with their ground state (8 atoms, 5×5×5 k-mesh, 5×5×5 k-mesh for the density and further k-points of its own for the field's response): 1.8 min on 4 vCPUs (Intel Xeon).", "pydefect, finite-size charge corrections, 27 runs: 2 to 3 s each on 4 vCPUs, summing to 56 s.", "Its runs, timed or not, include those on the perfect crystal, and the semilocal search for the defect's structures."]}}